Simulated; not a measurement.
{"formula": "Rb4CuZn3F12", "space_group": "I4/mmm", "property": "magnetic ground state among collinear orders", "method": {"name": "r²SCAN+U (U = 3 eV on Cu)", "program": "dft", "known_error": "It can choose the wrong order, or give one to a crystal that really has none, and on three antiferromagnets of divalent Cu in our tests, r²SCAN with a U made the strongest coupling 1.3 to 1.9 times the measured one. Its competing phases and elements may have used any of our builds. Put on one zero, their energies agreed within 0.13 meV per atom in nine of ten, but about one magnetic run in fifty ended in another state."}, "notes": ["The moments are spins alone, and a site's is that within a sphere whose radius is about 0.4 of its atom's shortest bond.", "A label such as F2 counts that element's sites, in the structure's order.", "In our tests on five chlorides and bromides, the gap in r²SCAN with a U was up to 1.5 eV too narrow. We have tested no fluoride, whose gap may be several eV too narrow.", "With a U, an order of the d orbitals can distort a crystal far more than it really does."], "caution": "Some of these results are doubtful; see the notes after them.", "values": {"magnetic_order": "ferromagnetic", "kind_of_order_is_decided_in_this_method": false, "net_moment_μB_per_formula_unit": 1.0, "magnetisation_T": 0.042, "site_moments_μB": {"Cu": 0.81, "F2": 0.05}, "list_of_orders": [{"order": "spins opposed in half of the Cu–Cu pairs at 7.12 Å", "energy_meV_per_magnetic_atom": -0.1}, {"order": "spins opposed in all of the Cu–Cu pairs at 7.12 Å", "energy_meV_per_magnetic_atom": 0.0}, {"order": "parallel spins", "energy_meV_per_magnetic_atom": 0}, {"order": "no moments", "energy_meV_per_magnetic_atom": 1054}]}, "structure": {"cell": {"a": 8.259, "c": 8.132}, "sites": [["Rb", "8f", 0.25, 0.25, 0.25], ["Cu", "2a", 0, 0, 0], ["Zn", "2b", 0, 0, 0.5], ["Zn", "4c", 0, 0.5, 0], ["F", "4d", 0, 0.5, 0.25], ["F", "4e", 0, 0, 0.2358], ["F", "8i", 0.2564, 0, 0], ["F", "8j", 0.2555, 0.5, 0]], "relaxed_in": "r²SCAN+U (U = 3 eV on Cu)", "starting_structure": "a calculated one from the Alexandria database"}, "ground_state": {"method": "r²SCAN+U", "program": "dft", "energy_above_hull_meV_per_atom": 8}, "notes_on_the_results": {"notes": ["By their coarse meshes of k-points, the list's energies can be several meV off.", "The crystal's relaxation began in space group Im-3m with 20 atoms in the primitive cell, and didn't keep that symmetry.", "The magnetic order is undecided, since the lowest states are too close to rank with confidence. One of them has opposed spins and no net moment, and the values are for another. The spins lie 7.1 Å or more apart and hardly couple, so they would be paramagnetic at all but the lowest temperatures.", "No state is clearly lower than this one, of those found from four collinear starts. The list's distances and energies, per Cu, are from rougher runs with fewer k-points, on the structure relaxed from parallel spins. With the full k-points, and relaxed only where that promised a gain, the best other state lies 0.1 meV per Cu lower. That is so slight that parallel spins are shown by convention. The gap depends on the order: in r²SCAN+U and on the same k-points, another state, with opposed spins and no net moment, has a gap that is 0.11 eV wider. In the list, the state at +1054 is a metal.", "The electrons with a U may settle in several states, and this is the lowest that a search found in this cell. The orbitals with a U have less symmetry than the starting structure, and the atoms were free to follow. A run that starts from free atoms' orbitals, with high parallel spins, ends instead in a metal. That lies 27 meV per atom above the lowest state that a search of the orbitals finds, with both on a starting guess that a learned potential had relaxed and DFT hadn't."]}}